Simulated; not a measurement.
{"formula": "C14H18Cl2N2", "space_group": "C2", "property": "band gap", "method": {"name": "HSE06, without phonons or spin–orbit coupling, but for the values that name the coupling", "program": "dft", "known_error": "In our tests on crystals of molecules or rare-gas atoms, HSE06's gap was 2 to 4.6 eV narrower than our G₀W₀'s and 3.8 narrower than one measured band gap, though 0.3 above one edge of absorption."}, "notes": ["Coordinates of k are in the reciprocal axes of the conventional cell."], "values": {"band_gap_eV": 4.81, "gap_type": "indirect", "valence_top_at": "zone-boundary point k = (0, 0, 0.5)", "conduction_bottom_at": "zone-boundary point k = (0.5, 0.5, 0)", "least_direct_gap_eV": 5.03, "least_direct_gap_at": "zone-boundary point k = (0.5, 0.5, 0)", "band_gap_with_spin_orbit_eV": 4.81}, "structure": {"cell": {"a": 23.865, "b": 6.107, "c": 4.735, "beta": 101.58}, "sites": [["C", "4c", 0.0299, 0, 0.4765], ["C", "4c", 0.047, 0.8284, 0.3178], ["C", "4c", 0.0566, 0.3416, 0.7817], ["C", "4c", 0.0702, 0.1608, 0.5926], ["C", "4c", 0.1018, 0.8166, 0.2619], ["C", "4c", 0.1254, 0.1489, 0.5366], ["C", "4c", 0.1402, 0.9801, 0.3707], ["H", "4c", 0.0109, 0.3544, 0.7734], ["H", "4c", 0.0162, 0.7024, 0.2355], ["H", "4c", 0.0777, 0.3112, 1.0058], ["H", "4c", 0.0726, 0.4981, 0.719], ["H", "4c", 0.1148, 0.6832, 0.1388], ["H", "4c", 0.1566, 0.2734, 0.624], ["H", "4c", 0.2042, 0.8397, 0.1913], ["H", "4c", 0.2054, 0.1172, 0.1983], ["H", "4c", 0.2288, 0.974, 0.5003], ["N", "4c", 0.1975, 0.9767, 0.3082], ["Cl", "4c", 0.2131, 0.4715, 0.1205]], "relaxed_in": "r²SCAN+rVV10", "starting_structure": "a measured one from the Crystallography Open Database"}, "ground_state": {"method": "r²SCAN+rVV10", "program": "dft", "energy_above_hull_meV_per_atom": 131, "band_gap_eV": 4.06, "magnetic_order": "none"}, "notes_on_the_results": {"notes": ["Spin–orbit coupling doesn't change the gap in r²SCAN on this structure, and so is taken not to change HSE06's."]}, "run_times": {"this_property": ["HSE06 single point with band energies (36 atoms, 15 k-points, bands at 6 k-points): 13 s on 16 vCPUs (AMD EPYC).", "r²SCAN single point (36 atoms, 25 k-points): 8 s on 4 vCPUs (Intel Xeon).", "r²SCAN single point (36 atoms, 120 k-points): 7 s on 16 vCPUs (AMD EPYC).", "r²SCAN single point with band energies, 2 runs (36 atoms, 25 k-points): 6 s (bands at 31 k-points) and 12 s (bands at 64 k-points) on 16 vCPUs (AMD EPYC).", "r²SCAN+SOC single point with band energies (36 atoms, 25 k-points, with a search for the band edges over many further k-points): 44 s on 16 vCPUs (AMD EPYC).", "Together these used 22 vCPU-minutes.", "Of these, the runs added for a study of the band edges with spin–orbit coupling (methods run: r²SCAN, r²SCAN+SOC) used 19 vCPU-minutes.", "A calculation may also rest on runs that weren't added for it."]}}